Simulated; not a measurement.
{"material": "amorphous Sb₂₃Si₁₅Se₅₄S₈", "family": "infrared chalcogenide glasses", "design": {"base": "Se", "second": "Sb", "second_percent": 23, "third": "Si", "third_percent": 15, "fourth": "S", "fourth_percent": 8}, "nominal_atomic_percent": {"S": 8.0, "Sb": 23.0, "Se": 54.0, "Si": 15.0}, "method": "One cell of this glass, which learned potentials quenched from the melt and DFT then relaxed. One cell's values scatter about the glass's. The melts were cooled under a load, which was chosen to bring six trial glasses near their measured densities. So fast a quench leaves more disorder than a real glass has, and the composition may really crystallise or unmix. VASP then calculated the cells in r²SCAN+rVV10 at one k-point, without spin. A cell counts as relaxed if no force is over 0.15 eV/Å. A learned potential proposes how the ions follow a strain or a field, and directions in which it slides are pinned. That can leave one cell's modulus a fifth too high. The moduli are Voigt's averages, an upper bound. Neighbours are counted within 0.4 Å of the sum of their covalent radii but not across four-membered rings, and their means are over the atoms. The mean bond length averages each kind of bond's median. The formation energy is from the elements' crystals and molecules, whose runs had their own cutoff and k-meshes, with no correction. The electrons' responses are plain r²SCAN's. The spectrum is of independent electrons on a finer mesh, with the empty bands raised by HSE06's shift. Tauc's line is fitted where α is 100,000 to 400,000 per cm. The index is at 1550 nm, from that spectrum alone. The index leaves out the defects' absorption, below the Tauc gap or under 0.25 eV in r²SCAN. A nearly gapless cell's index can be a fifth from the others'.", "check_against_measurements": {"summary": "Against measurements on chalcogenide films and glasses, this method's mean error, and its root-mean-square error in a change, were: density 3% low and 4% (32 cases, and 1 with no value); Young's modulus 14% low and 20% (32 cases); index 7% high and 11% (18 cases); dielectric constant κ 4% high and 24% (8 cases, and 2 with no value); Tauc gap 22% low and 29% (27 cases). Over amorphous materials of all sorts, they were 1% high and 2% for 50 bond lengths, and 1% high and 13% for 53 coordination numbers. Between like materials the Tauc gap did no better than predicting no change. There were too few cases to judge dielectric constant κ. No formation energy or thermal conductivity was compared.", "properties": {"density": {"bar": "met", "least_change_taken_as_resolved": "10%"}, "Young's modulus": {"bar": "missed, with an error in a change of 20%, against a bar of 13% and 44% for predicting no change", "least_change_taken_as_resolved": "22%"}, "refractive index": {"bar": "missed, with an error in a change of 11%, against a bar of 3.5% and 22% for predicting no change", "least_change_taken_as_resolved": "13%"}, "mean bond length": {"bar": "missed, with an error in a change of 2.7% among films, against a bar of 2% and 22% for predicting no change", "least_change_taken_as_resolved": "4%"}, "mean coordination number": {"bar": "missed, with an error in a change of 13% (15% among films), against a bar of 10% and 69% for predicting no change", "least_change_taken_as_resolved": "17%"}}, "failed": {"Tauc gap, between like materials": "an error in a change of 29%, against a bar of 9% and 24% for predicting no change"}}, "atoms_in_the_cell": {"S": 8, "Sb": 22, "Se": 53, "Si": 15}, "density_g_per_cm3": 4.099, "youngs_modulus_gpa": 14.453, "mean_coordination": 2.551, "mean_bond_length_angstrom": 2.445, "formation_energy_ev_per_atom": -0.312, "static_dielectric_constant": 11.271, "refractive_index": 2.56, "tauc_gap_ev": 1.947, "bulk_modulus_gpa": 12.46, "shear_modulus_gpa": 5.53, "electronic_dielectric_constant": 6.372, "hse06_gap_between_levels_at_gamma_ev": 1.612, "failures": [], "structure_from_the_learned_potential": {"cubic_cell_side_angstrom": 14.475, "positions_angstrom": {"S": [[4.648, 13.873, 3.241], [9.938, 13.055, 2.015], [11.256, 13.577, 7.299], [1.82, 14.148, 11.412], [13.383, 13.191, 4.675], [3.082, 10.527, 1.679], [0.086, 2.078, 6.038], [2.42, 3.394, 8.719]], "Sb": [[4.942, 13.994, 12.17], [10.114, 8.682, 12.128], [10.301, 4.563, 4.471], [6.168, 0.077, 1.246], [11.115, 8.589, 8.421], [4.964, 9.288, 3.249], [3.269, 7.338, 0.283], [6.78, 10.228, 7.645], [6.635, 12.651, 4.711], [7.469, 7.533, 12.477], [13.573, 1.023, 3.926], [2.683, 5.046, 3.375], [10.463, 3.518, 9.921], [10.779, 8.639, 1.481], [6.063, 5.147, 1.632], [12.218, 3.144, 1.027], [2.333, 12.881, 2.87], [13.823, 0.162, 11.554], [8.503, 6.832, 6.829], [14.074, 10.88, 3.797], [0.311, 7.74, 8.041], [0.49, 12.305, 7.338]], "Se": [[8.837, 11.288, 6.249], [5.531, 12.004, 10.161], [8.767, 10.139, 0.02], [5.027, 3.784, 11.217], [7.647, 14.399, 8.01], [12.492, 6.936, 6.684], [7.989, 3.468, 9.194], [3.776, 4.784, 0.346], [8.247, 5.028, 12.66], [9.342, 4.891, 2.06], [8.079, 4.495, 5.768], [2.021, 7.43, 2.541], [9.67, 7.537, 4.543], [13.379, 9.617, 9.183], [11.098, 7.084, 13.934], [11.248, 2.755, 7.539], [5.127, 5.703, 3.979], [7.376, 0.251, 11.736], [13.986, 0.642, 8.993], [12.989, 7.466, 2.994], [4.775, 1.467, 14.205], [5.745, 8.101, 1.075], [14.017, 5.561, 9.293], [1.734, 5.562, 5.811], [1.257, 3.531, 11.857], [7.007, 10.832, 2.921], [5.485, 12.167, 14.078], [11.83, 10.403, 5.045], [10.522, 13.175, 13.148], [2.055, 11.184, 9.165], [1.912, 13.451, 0.38], [6.752, 6.969, 10.017], [13.589, 12.048, 11.592], [1.215, 10.298, 5.744], [6.416, 8.176, 6.053], [10.792, 6.853, 10.227], [5.029, 5.219, 7.625], [0.267, 3.9, 1.061], [2.527, 10.566, 12.497], [2.92, 6.705, 10.336], [6.586, 2.499, 2.732], [1.618, 1.108, 3.14], [0.216, 6.699, 12.897], [9.262, 1.771, 0.161], [12.323, 10.595, 0.713], [10.63, 0.91, 10.548], [12.201, 3.781, 13.005], [2.544, 13.808, 6.522], [10.035, 1.856, 3.949], [12.817, 0.578, 0.812], [4.958, 11.452, 6.26], [3.861, 2.447, 5.508], [9.277, 11.92, 9.914]], "Si": [[3.253, 11.698, 14.351], [7.033, 4.805, 10.751], [9.317, 12.894, 7.858], [10.351, 11.67, 0.37], [11.744, 0.785, 8.577], [3.162, 4.143, 6.854], [8.804, 2.669, 2.259], [7.353, 13.237, 10.016], [10.627, 14.44, 0.552], [1.353, 12.084, 11.151], [1.011, 5.659, 11.01], [14.336, 4.491, 13.392], [11.877, 8.158, 4.774], [1.919, 1.218, 5.472], [3.873, 4.75, 9.52]]}}, "structure_relaxed_by_dft": {"cubic_cell_side_angstrom": 14.51, "positions_angstrom": {"S": [[4.69, 13.796, 3.359], [9.989, 13.192, 1.944], [11.197, 12.713, 8.314], [1.811, 13.909, 11.283], [13.263, 13.49, 4.871], [3.225, 10.711, 1.327], [0.213, 2.14, 6.078], [2.6, 3.382, 8.744]], "Sb": [[4.714, 0.267, 12.085], [10.164, 8.541, 12.342], [10.785, 4.864, 4.262], [6.234, 0.091, 1.491], [10.74, 8.691, 8.96], [5.193, 9.448, 3.481], [3.564, 7.672, 0.553], [6.491, 9.703, 7.263], [6.666, 12.685, 4.882], [7.487, 7.388, 12.624], [13.747, 1.225, 3.937], [2.668, 5.027, 3.288], [10.641, 3.356, 9.268], [10.771, 8.94, 1.59], [5.742, 4.18, 1.221], [12.072, 3.467, 0.814], [2.419, 12.735, 2.686], [13.888, 0.01, 11.573], [9.124, 7.135, 7.031], [13.914, 11.34, 3.726], [0.25, 7.819, 7.783], [0.39, 12.239, 7.243]], "Se": [[8.723, 11.046, 6.517], [4.787, 13.466, 9.822], [8.634, 10.37, 14.472], [5.175, 3.774, 11.231], [7.905, 14.413, 8.093], [13.054, 6.766, 6.125], [8.028, 3.23, 9.28], [3.625, 5.11, 0.042], [8.344, 4.914, 12.757], [8.794, 4.879, 2.57], [9.475, 4.622, 6.518], [2.387, 7.595, 2.876], [9.887, 7.714, 4.601], [13.169, 9.546, 8.874], [10.914, 7.055, 14.349], [10.99, 1.746, 7.242], [5.21, 4.939, 3.635], [7.305, 0.499, 11.893], [13.905, 0.388, 8.994], [13.032, 7.84, 2.682], [4.556, 1.866, 0.629], [5.995, 8.007, 1.454], [14.165, 5.602, 9.069], [1.993, 5.434, 5.809], [1.169, 3.599, 11.74], [7.26, 11.014, 3.048], [5.15, 12.653, 13.621], [11.871, 10.507, 5.072], [10.452, 13.429, 13.11], [1.901, 10.976, 9.03], [1.763, 13.626, 0.323], [6.981, 6.882, 10.087], [13.503, 11.954, 11.51], [1.178, 10.456, 5.442], [6.332, 7.991, 5.348], [10.969, 6.733, 10.592], [5.252, 5.157, 7.626], [0.097, 4.182, 0.888], [2.295, 10.462, 12.467], [3.068, 6.699, 10.322], [7.086, 1.634, 3.483], [1.749, 1.025, 3.224], [0.184, 6.83, 12.655], [9.155, 1.938, 0.343], [12.254, 10.749, 0.446], [10.779, 1.101, 10.736], [12.14, 3.96, 12.789], [2.473, 13.809, 6.735], [10.619, 2.138, 3.94], [12.732, 0.906, 0.757], [4.851, 11.448, 6.274], [4.036, 2.195, 5.673], [8.201, 11.687, 10.275]], "Si": [[3.047, 11.893, 14.086], [7.24, 4.714, 10.786], [9.061, 12.478, 8.319], [10.266, 11.839, 0.23], [11.632, 0.256, 8.819], [3.407, 4.023, 6.861], [8.909, 2.593, 2.575], [7.011, 13.672, 10.081], [10.591, 0.131, 0.518], [1.223, 11.884, 11.016], [1.065, 5.725, 10.834], [14.273, 4.652, 13.209], [12.159, 8.281, 4.692], [1.994, 1.152, 5.548], [4.041, 4.758, 9.515]]}}, "run_times": ["melt and quench on a learned NEP in LAMMPS, and an anneal on PET-MAD-S 1.6, 6 runs (98 to 102 atoms): 1,489 to 1,732 s each on 4 vCPUs (AMD EPYC).", "r²SCAN+rVV10 relaxation in VASP, 6 runs (98 to 102 atoms): 1,494 to 3,577 s each on 16 vCPUs (AMD EPYC).", "r²SCAN response to a field in VASP, 4 runs (98 to 102 atoms): 1,871 to 2,769 s each on 16 vCPUs (AMD EPYC).", "r²SCAN+rVV10 force constants in VASP, 4 runs (98 to 102 atoms): 557 to 1,052 s each on 16 vCPUs (AMD EPYC).", "r²SCAN+rVV10 elastic constants in VASP, 6 runs (98 to 102 atoms): 995 to 1,427 s each on 16 vCPUs (AMD EPYC).", "HSE06 levels in VASP, 4 runs (98 to 102 atoms): 200 to 344 s each on 16 vCPUs (AMD EPYC, Intel Xeon).", "r²SCAN optical spectrum in VASP, 4 runs (98 to 102 atoms): 370 to 1,138 s each on 16 vCPUs (AMD EPYC, Intel Xeon)."]}